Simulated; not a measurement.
{"property": "binding energies and charge levels of a defect pair", "host": "monoclinic HfO₂", "formula": "HfO2", "space_group": "P2_1/c", "defect": "an interstitial F next to an interstitial H", "symbol": "F_i–H_i", "method": "The defects' values and the gaps are calculated by DFT, and not measured. The main ones are the hybrid HSE06's, with PBE0's and r²SCAN's beside them where those were obtained. The program is the DFT code, a plane-wave PAW code, at 420 eV, with one mean-value k-point in each supercell. In every functional the cell is held at r²SCAN's lattice, and the host's sites and the distances between them are r²SCAN's. At each charge r²SCAN relaxed many starts in the small cell (sites, bonds made or broken, spins and random moves), and the best of those in the main cell. HSE06 then relaxed the best few at the charges that might be stable, with further starts where a carrier might settle on one atom. PBE0, whose gap is wider, relaxed HSE06's lowest states again. Charged cells have Kumagai and Oba's correction (Phys. Rev. B 89, 195205), by our own code, with the static permittivity. Band edges are the perfect crystal's in the same functional, a hybrid's from a coarse mesh plus r²SCAN's change to a fine one, and they aren't shifted to the measured gap. As a check of the size, r²SCAN's lowest structures were relaxed again in the large cell. There is no spin–orbit coupling, dispersion term or vibrational energy. Each run's spin is collinear and fixed. Open shells with no net spin were tried only on dangling bonds in a covalent crystal, or where some moments had turned over by themselves. Holes on separate anions were mostly tried only with parallel spins, so their net spin is undecided.", "known_error": "Against 60 measured levels of pairs, most of them in Si and none a deep one in an oxide, this method's HSE06 missed by 0.09 eV on average and by at most 0.42, so close levels or spins may be in the wrong order, and 14 of the 60 came out metastable or at or beyond a band's edge. Against 18 measured binding energies HSE06 missed by 0.21 eV on average and by at most 0.74, nearly always binding too strongly. Other functionals' values weren't checked against measurements. Levels in wide-gap oxides and nitrides are probably less sure, since they move with the share of exact exchange. The large cell moved about 95% of r²SCAN's levels and bindings by 0.09 eV or less, though it tends to move a layered host's further. Searching 61 defects again, with three times the random moves, found a lower state in HSE06 for 5 of them, by 0.2 to 0.5 eV, and at 7 of 183 stable charges.", "definitions": "The two parts are nearest neighbours of their kinds of site, and an interstitial lies beside its partner or on an atom beside it. A binding energy is the separate parts' energy less the pair's, so it's positive where they attract. At a fixed charge the parts share it in the cheapest way that their counted states allow, which may leave a hole (h⁺) or an electron (e⁻) to the crystal. At a given Fermi level each has its own stable charge, and electrons come and go at that level. A neutral defect is the lowest of its neutral state and its charged ones with their carriers given to the crystal, at the band's edge or self-trapped. Each charge has the lowest sites, shape and spin that were found for it, so a level may join states on unlike sites. Levels are thermodynamic. Stable charges, structures and unlabelled values are HSE06's. A level at or just beyond an edge is of a localised state, and may lie inside the real gap, above all where HSE06's is too narrow. Another functional's values are for the same charges, from its own valence band, and may lie outside its own gap. They're left out where no such state was obtained in it, or its lowest isn't counted. A state isn't counted if a carrier has over 30% of its weight spread on the far half of the atoms, so shallow, hydrogen-like levels are missing, and such a donor or acceptor shows as charged across the gap. Nor is one in which the host breaks down at an extreme charge, by joining its anions with more holes than the parts bring or by further atoms leaving their sites, though most that have a milder charge's shape do count, as do most pairs with v_O at +2. Such states weren't searched in full. A state's energy is its cell's less the perfect cell's, with its electrons exchanged at the valence band's top and no reservoir for its atoms. Its nearest atoms are in Å from its middle. An atom's moment is the spin in its share of the cell, which can be a neighbour's dangling bond's. A small v is a vacancy.", "notes_with_values_in_HSE06_unless_they_name_another_method": ["Some of these results are doubtful; see the notes after them."], "band_gap_eV": {"HSE06": 5.69, "PBE0": 6.45, "r2SCAN": 4.59}, "binding_energies": {"at_fixed_charge": [{"reaction": "F_i(0) + H_i(+1) → F_i–H_i(+1)", "binding_eV": {"HSE06": 0.37, "PBE0": 0.37, "r2SCAN": 0.39, "r2SCAN_in_the_large_cell": 0.4}}, {"reaction": "F_i(-1) + H_i(+1) → F_i–H_i(0)", "binding_eV": {"HSE06": 0.7, "PBE0": 0.7, "r2SCAN": 0.68, "r2SCAN_in_the_large_cell": 0.69}}, {"reaction": "F_i(-1) + H_i(-1) → F_i–H_i(-2)", "binding_eV": {"HSE06": -0.08, "PBE0": -0.08, "r2SCAN": -0.08, "r2SCAN_in_the_large_cell": -0.07}}], "by_fermi_level_in_HSE06": [{"fermi_level": "the host's own trapped hole's", "reaction": "F_i(+1) + H_i(+1) + e⁻ → F_i–H_i(+1)", "doubt": "Undecided, since in HSE06 it would move by -0.3 eV with the rearranged states that aren't counted.", "binding_eV": {"HSE06": -0.05}}, {"fermi_level": "mid-gap", "reaction": "F_i(-1) + H_i(+1) → F_i–H_i(0)", "binding_eV": {"HSE06": 0.7}}, {"fermi_level": "the conduction band's bottom", "reaction": "F_i(-1) + H_i(-1) → F_i–H_i(-2)", "binding_eV": {"HSE06": -0.08}}], "between_neutral_defects_in_HSE06": {"binding_eV": {"HSE06": 4.87}, "with_their_carriers_in_the_crystal": []}}, "stable_charges_in_HSE06": [1, 0, -2], "charge_transition_levels": [{"transition": "(+1/0)", "above_valence_band_eV": {"HSE06": 0.94, "PBE0": 1.32, "r2SCAN": 0.32, "r2SCAN_in_the_large_cell": 0.32}, "below_conduction_band_in_HSE06_eV": 4.75}, {"transition": "(0/-2)", "above_valence_band_eV": {"HSE06": 4.44, "PBE0": 4.83, "r2SCAN": 3.63, "r2SCAN_in_the_large_cell": 3.62}, "below_conduction_band_in_HSE06_eV": 1.24}], "levels_of_metastable_charges_between": [{"transition": "(0/-1)", "above_valence_band_eV": {"HSE06": 5.57, "r2SCAN": 4.72}, "below_conduction_band_in_HSE06_eV": 0.11}, {"transition": "(-1/-2)", "above_valence_band_eV": {"HSE06": 3.32, "r2SCAN": 2.54}, "below_conduction_band_in_HSE06_eV": 2.37}], "parts_alone": {"F_i": {"stable_charges_in_HSE06": [1, 0, -1], "charge_transition_levels": [{"transition": "(+1/0)", "above_valence_band_eV": {"HSE06": 0.52, "PBE0": 0.9, "r2SCAN": -0.06, "r2SCAN_in_the_large_cell": -0.06}, "below_conduction_band_in_HSE06_eV": 5.17}, {"transition": "(0/-1)", "above_valence_band_eV": {"HSE06": 1.28, "PBE0": 1.66, "r2SCAN": 0.61, "r2SCAN_in_the_large_cell": 0.62}, "below_conduction_band_in_HSE06_eV": 4.41}]}, "H_i": {"stable_charges_in_HSE06": [1, -1], "charge_transition_levels": [{"transition": "(+1/-1)", "above_valence_band_eV": {"HSE06": 4.05, "PBE0": 4.44, "r2SCAN": 3.25, "r2SCAN_in_the_large_cell": 3.24}, "below_conduction_band_in_HSE06_eV": 1.63}], "levels_of_metastable_charges_between": [{"transition": "(+1/0)", "above_valence_band_eV": {"HSE06": 5.44, "r2SCAN": 4.51}, "below_conduction_band_in_HSE06_eV": 0.25}, {"transition": "(0/-1)", "above_valence_band_eV": {"HSE06": 2.67, "r2SCAN": 1.98}, "below_conduction_band_in_HSE06_eV": 3.02}]}}, "states": [{"method": "HSE06", "charge": 1, "stable_for_fermi_levels_eV": [0.0, 0.94], "net_spin_μB": 1, "structure": "One H lies between the sites, with 1 O at 0.97 Å. One F lies between the sites, with 6 O at 2.12 to 2.65 Å and 3 Hf at 2.22 to 2.48 Å. Those two atoms are 3.23 Å apart. Its largest moments, in μB, are 0.71 on O and 0.21 on O.", "energy_eV": {"HSE06": -823.8}, "of_which_Kumagai_Oba_correction_eV": 0.151, "nearest_atoms": ["H -0.26 1.19 1.06", "F 0.26 -1.19 -1.06", "O 0.04 0.43 0.54", "O 0.81 2.72 1.19", "O 0.94 -0.33 -2.88", "Hf -0.53 0.79 -1.68", "O -1.98 2.18 2.09", "Hf -0.94 -1.49 0.89", "O -1.58 2.30 -0.52", "Hf 2.09 1.23 0.50", "Hf 2.38 -1.86 -2.16", "O 1.28 -3.45 -1.47", "O -2.10 -0.36 -0.71", "O -1.64 -2.93 -0.50", "O 0.80 -2.49 1.18", "O -0.23 -0.83 2.83", "Hf -0.94 3.80 0.91", "Hf -1.38 0.70 3.54", "O -2.52 -0.32 1.89", "O 0.35 1.80 3.78", "O 1.20 1.82 -1.34", "O 3.00 -0.36 -0.74", "Hf -3.17 1.14 0.48", "O 1.15 0.02 -5.07"], "next_state_found": {"method": "HSE06", "higher_by_eV": {"HSE06": 0.34}, "net_spin_μB": 1, "structure": "One F lies between the sites, with 6 O at 2.08 to 2.60 Å and 3 Hf at 2.12 to 2.63 Å. One H lies between the sites, with 1 O at 0.97 Å. Those two atoms are 3.16 Å apart. Its largest moments, in μB, are 0.77 on O and 0.13 on F."}}, {"method": "HSE06", "charge": 0, "stable_for_fermi_levels_eV": [0.94, 4.44], "net_spin_μB": 0, "structure": "One H lies between the sites, with 1 O at 0.96 Å. One F lies between the sites, with 3 Hf at 2.11 to 2.47 Å and 6 O at 2.24 to 2.57 Å. Those two atoms are 3.19 Å apart.", "energy_eV": {"HSE06": -822.864}, "of_which_Kumagai_Oba_correction_eV": 0, "nearest_atoms": ["H -0.30 1.27 0.92", "F 0.30 -1.27 -0.92", "O 0.02 0.49 0.44", "O 0.83 2.77 1.05", "Hf -0.92 -1.48 0.78", "O -1.98 2.20 1.96", "O 0.87 -0.40 -2.93", "O -1.59 2.33 -0.64", "Hf -0.47 0.71 -1.85", "Hf 2.07 1.24 0.37", "Hf 2.28 -1.79 -2.29", "O 0.77 -2.57 1.14", "O 1.27 -3.45 -1.61", "O -2.07 -0.35 -0.86", "O -1.65 -2.93 -0.62", "Hf -0.94 3.82 0.76", "O -0.22 -0.82 2.71", "Hf -1.38 0.72 3.40", "O -2.51 -0.30 1.75", "O 0.36 1.81 3.64", "O 3.01 -0.33 -0.86", "O 1.21 1.83 -1.47", "Hf -3.15 1.17 0.33"], "next_state_found": {"method": "HSE06", "higher_by_eV": {"HSE06": 0.07}, "net_spin_μB": 0, "structure": "One F lies between the sites, with 3 Hf at 2.19 to 2.61 Å and 7 O at 2.19 to 2.76 Å. One H lies between the sites, with 1 O at 0.95 Å. Those two atoms are 3.09 Å apart."}}, {"method": "HSE06", "charge": -1, "stable_for_fermi_levels_eV": null, "net_spin_μB": 1, "structure": "One H lies between the sites, with 1 O at 0.97 Å. One F lies between the sites, with 3 Hf at 2.10 to 2.48 Å and 6 O at 2.25 to 2.54 Å. Those two atoms are 3.21 Å apart. Its largest moments, in μB, are 0.32 on Hf.", "energy_eV": {"HSE06": -817.291}, "of_which_Kumagai_Oba_correction_eV": -0.004}, {"method": "HSE06", "charge": -2, "stable_for_fermi_levels_eV": [4.44, 5.69], "net_spin_μB": 0, "structure": "One H lies between the sites, with 2 Hf at 1.99 Å and 4 O at 2.12 to 2.29 Å. One F lies between the sites, with 3 Hf at 2.13 to 2.51 Å and 6 O at 2.25 to 2.60 Å. Those two atoms are 4.71 Å apart.", "energy_eV": {"HSE06": -813.976}, "of_which_Kumagai_Oba_correction_eV": 0.179, "nearest_atoms": ["H 0.71 1.35 1.79", "F -0.71 -1.35 -1.79", "Hf 1.15 1.28 -0.14", "Hf 0.72 3.29 2.27", "O -0.66 2.10 3.24", "Hf -1.67 -1.34 0.10", "O 2.54 2.36 1.30", "O 1.90 -0.32 1.09", "Hf -1.20 0.75 -2.41", "O 0.16 -0.29 -3.58", "O 0.11 2.99 0.31", "O -0.69 0.44 -0.32", "O -2.46 -2.89 -1.25", "O 0.52 -3.41 -2.24", "Hf 2.91 0.82 2.72", "O -2.92 -0.28 -1.49", "Hf 1.51 -1.74 -2.92", "O 0.01 -2.46 0.44", "O 1.85 2.31 3.94", "O 1.37 -0.31 3.73", "O -0.98 -0.71 2.06", "O -1.92 -2.88 -3.87"], "next_state_found": {"method": "HSE06", "higher_by_eV": {"HSE06": 0.04}, "net_spin_μB": 0, "structure": "One F lies between the sites, with 3 Hf at 2.14 to 2.51 Å, 6 O at 2.27 to 2.75 Å and 1 H at 2.35 Å. One H lies between the sites, with 3 Hf at 1.97 to 2.27 Å, 4 O at 2.10 to 2.34 Å and 1 F at 2.35 Å. Those two atoms are 2.35 Å apart."}}, {"method": "HSE06", "charge": -3, "stable_for_fermi_levels_eV": null, "net_spin_μB": 1, "structure": "One F lies between the sites, with 3 Hf at 2.11 to 2.62 Å and 6 O at 2.27 to 2.60 Å. One H lies between the sites, with 2 Hf at 1.93 to 2.01 Å and 3 O at 2.08 to 2.18 Å. Those two atoms are 3.94 Å apart. Its largest moments, in μB, are 0.32 on Hf and 0.18 on Hf.", "energy_eV": {"HSE06": -807.794}, "of_which_Kumagai_Oba_correction_eV": 0.505}], "search": {"charges_tried": [-4, -3, -2, -1, 0, 1, 2], "r2SCAN_relaxations_in_the_small_cell": 514, "r2SCAN_relaxations_in_the_main_cell": 48, "HSE06_relaxations": 35}, "host_crystal": {"lattice": "relaxed in r²SCAN", "primitive_cell_Å": ["5.1140 0.0000 -0.0063", "0.0000 5.1815 0.0000", "-0.8642 0.0000 5.2243"], "atoms_Å": ["Hf 0.8923 0.2168 1.5230", "Hf 3.3574 4.9648 3.6950", "Hf 3.7896 2.8075 1.0828", "Hf 0.4602 2.3740 4.1351", "O -0.1845 3.8465 2.7241", "O 4.4343 1.3350 2.4938", "O 4.0022 1.2557 5.1060", "O 0.2476 3.9258 0.1120", "O 1.6318 0.8613 3.4243", "O 2.6180 4.3202 1.7937", "O 2.1859 3.4521 4.4058", "O 2.0639 1.7294 0.8121"], "static_permittivity_in_r2SCAN_xx_yy_zz": [19.8, 18.3, 15.0], "supercells": {"small": {"atoms": 96, "nearest_image_Å": 10.6}, "main": {"atoms": 144, "nearest_image_Å": 12.4, "matrix": [[-1, 2, -1], [1, 2, 1], [2, -1, -1]], "k_point": [0.23, -0.23, -0.208]}, "large": {"atoms": 288, "nearest_image_Å": 15.9}}}, "notes_on_the_results": {"notes_with_values_in_HSE06_unless_they_name_another_method": ["In r²SCAN, at some Fermi levels, the atoms of F_i–H_i are lower as another defect of charge +2, which isn't counted. There: One H lies between the sites, with 1 O at 0.98 Å. One F lies on a 3-fold site of O, with 3 Hf at 2.17 to 2.26 Å, 6 O at 2.51 to 2.76 Å and 1 H at 2.77 Å. One O lies 0.92 Å from a 3-fold site of O, with 1 O at 1.49 Å and 3 Hf at 2.17 to 2.80 Å.", "F_i(+1) is metastable: in r²SCAN the same atoms are 1.47 eV lower as another defect, which isn't counted and wasn't itself searched. There: One F lies on a 3-fold site of O, with 3 Hf at 2.15 to 2.26 Å and 5 O at 2.34 to 2.71 Å. One O lies 0.82 Å from a 3-fold site of O, with 1 O at 1.47 Å and 3 Hf at 2.15 to 2.41 Å. Those two atoms are 2.34 Å apart.", "F_i(+1) is metastable: in HSE06 the same atoms are 0.35 eV lower as another defect, which isn't counted and wasn't itself searched. There: One O lies between the sites, with 3 O at 2.05 to 2.28 Å, 3 Hf at 2.27 to 2.74 Å and 1 F at 2.35 Å. One F lies on a 3-fold site of O, with 3 Hf at 2.17 to 2.25 Å and 5 O at 2.35 to 2.66 Å. Those two atoms are 2.35 Å apart. Its largest moments, in μB, are 1.19 on O, 0.42 on O, 0.28 on O and 0.12 on O.", "F_i(0) has more of the host's atoms off their sites than at -1, so its further carriers may be held by the rearranged host as much as by the defect.", "In r²SCAN, at some Fermi levels, the atoms of F_i are lower as another defect of charge +2, which isn't counted. There: One O lies between the sites, with 1 O at 1.40 Å and 3 Hf at 2.16 to 2.76 Å. One F lies on a 3-fold site of O, with 3 Hf at 2.16 to 2.29 Å and 6 O at 2.48 to 2.76 Å. Those two atoms are 4.08 Å apart. Its largest moments, in μB, are 0.46 on O, 0.24 on O, 0.13 on O and 0.12 on O.", "In HSE06 the host traps a hole by itself, 0.10 eV from the band's edge, so a further one that a defect holds no more than 0.05 eV deeper isn't counted."]}, "run_times": ["search of many r²SCAN relaxations, four at a time, in the small cell, 11 runs (97 to 98 atoms): 2,742 to 11,720 s each on 16 vCPUs (AMD EPYC).", "r²SCAN relaxation, in the main cell, 49 runs: 79 to 555 s each on 8 vCPUs (AMD EPYC, Intel Xeon).", "HSE06 band edges, in the primitive cell (12 atoms): 17 s on 32 vCPUs (AMD EPYC).", "r²SCAN band edges, in the primitive cell, 2 runs (12 atoms): 8 to 42 s each on 32 vCPUs (AMD EPYC).", "HSE06 relaxation, in the main cell, 36 runs: 7 to 28 s each on one H100.", "r²SCAN relaxation, in the large cell: 94 s on 32 vCPUs (AMD EPYC).", "r²SCAN relaxation, in the large cell, 4 runs: 7 to 14 s each on one H100.", "PBE0 relaxation, in the main cell, 5 runs: 7 to 13 s each on one H100.", "PBE0 band edges, in the primitive cell (12 atoms): 15 s on 32 vCPUs (AMD EPYC)."]}